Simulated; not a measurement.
{"title": "Sb dissolved in NiSi₂", "series": ["Guests in NiSi₂, between the sites", "Guests in NiSi₂, on the Ni site", "Guests in NiSi₂, on the Si site", "Sb in silicides, between the sites", "Sb in silicides, on a metal's site", "Sb in silicides, on a non-metal's site"], "method": "Plane-wave PAW DFT in our DFT code, in a neutral periodic cell of the ideal crystal, of fixed size, at 0 K, with no zero-point energy or spin–orbit coupling. The learned potential PET-MAD-S 1.6 proposed starting structures, and gives none of the values. r²SCAN relaxed them with quicker settings: a 2×2×2 k-mesh, a smearing of 0.2 eV, coarser grids, larger cores for a host's late metals, and plane waves that fade out around 390 eV. r²SCAN's energies are single points at those structures, on a 5×5×5 mesh (interpolated from a coarser one) with that cutoff at 510 eV and a search for lower electronic and magnetic states, and are extrapolated from a smearing of 0.1 eV to none. PBEsol, RPBE and optB86b-vdW gave single points on the coarse mesh, with spin only where r²SCAN has moments and with those structures stretched to each one's own lattice, and take r²SCAN's correction for the mesh.", "definitions": "A solution energy is that of putting one guest atom in the crystal, and is positive where that costs energy. The guest comes from rhombohedral Sb. A removed host atom goes to a reservoir at either of two limits. Each is where the host meets that pure element (face-centred cubic Ni; diamond-cubic Si) or, if that comes first, where the other element's vacancies cost nothing. Each method has its own limits, which are named as in r²SCAN. These are outer bounds, which ignore antisites, the host's other compounds and any that the guest would form. A relaxation volume is by how much the defect would swell a free crystal, from the cell's pressure. The strain energy is roughly what that swelling would take off the solution energy, and hasn't been taken off. A route's highest saddle includes the making of any vacancy, and so is its activation energy in equilibrium, along its easiest direction. Routes and sites that aren't listed aren't compared, and may be lower.", "known_errors": "These solution energies haven't been checked against measurements. Interstitials' barriers in compounds haven't been checked against measurements. In compounds, activation energies were on average 51% off the measured ones, and 9 of 10 were too high. That misses our mark for the values. In tests, a final mesh 1.6 times as dense moved 9 solution energies by 0.03 eV on average (0.9% of their size, and 0.06 eV at most). Cells of twice the size moved 15 solution energies by 0.05 eV on average (1.4% of their size, and 0.19 eV at most). VASP in our DFT code's place moved 9 solution energies by 0.01 eV on average (0.3% of their size, and 0.03 eV at most).", "doubts": ["Some of these results are doubtful; see the notes after them."], "host": {"name": "NiSi₂", "structure": "fluorite", "space_group": "Fm-3m (225)", "r²SCAN lattice constants, Å": [5.386, 5.386, 5.386], "r²SCAN bulk modulus, GPa": 161, "supercell": "192 sites, at least 15.23 Å from their images", "formation energy, eV per atom": {"r²SCAN": -0.35, "PBEsol": -0.45, "RPBE": -0.31, "optB86b-vdW": -0.33}, "r²SCAN mean Bader charges, e": {"Ni": -0.97, "Si": 0.49}, "r²SCAN chemical potentials, in eV from the pure elements'": {"Ni-rich (where Si vacancies cost nothing)": {"Ni": -0.71, "Si": -0.17}, "Si-rich": {"Ni": -1.05, "Si": 0.0}}}, "sites": {"on the Ni site": {"solution energy, eV": {"against pure Ni": {"r²SCAN": 6.15, "PBEsol": 5.58, "RPBE": 5.07, "optB86b-vdW": 5.28}, "Ni-rich (where Si vacancies cost nothing)": {"r²SCAN": 5.44, "PBEsol": 5.58, "RPBE": 5.07, "optB86b-vdW": 5.28}, "Si-rich": {"r²SCAN": 5.1, "PBEsol": 4.22, "RPBE": 4.13, "optB86b-vdW": 4.29}}, "agreement": "r²SCAN, PBEsol, RPBE and optB86b-vdW put its value against pure Ni from 5.07 to 6.15 eV, a spread of 18% of r²SCAN's value.", "in r²SCAN": {"guest's nearest atoms' distances, Å": {"Si": [2.63, 2.63, 2.63, 2.63, 2.63, 2.63, 2.63, 2.63]}, "guest's Bader charge, e": 0.01, "guest's Bader volume, Å³": 19.9, "guest's moment, μB": 0.0, "relaxation volume, Å³": 28.8, "those distances in the perfect crystal, Å": {"Si": [2.33, 2.33, 2.33, 2.33, 2.33, 2.33, 2.33, 2.33]}, "guest's distance from the site, Å": 0.0, "largest move of a host atom, Å": 0.3, "strain energy of the fixed cell, eV": 0.17, "atoms around the guest (x y z from it, Å)": "Si -1.52 -1.52 1.52; Si 1.52 -1.52 1.52; Si 1.52 -1.52 -1.52; Si -1.52 -1.52 -1.52; Si 1.52 1.52 1.52; Si -1.52 1.52 1.52; Si 1.52 1.52 -1.52; Si -1.52 1.52 -1.52"}}, "on the Si site": {"solution energy, eV": {"against pure Si": {"r²SCAN": 2.13, "PBEsol": 1.94, "RPBE": 1.74, "optB86b-vdW": 1.77}, "Ni-rich (where Si vacancies cost nothing)": {"r²SCAN": 1.96, "PBEsol": 1.26, "RPBE": 1.27, "optB86b-vdW": 1.28}, "Si-rich": {"r²SCAN": 2.13, "PBEsol": 1.94, "RPBE": 1.74, "optB86b-vdW": 1.77}}, "agreement": "r²SCAN, PBEsol, RPBE and optB86b-vdW put its value against pure Si from 1.74 to 2.13 eV, a spread of 18% of r²SCAN's value.", "in r²SCAN": {"guest's nearest atoms' distances, Å": {"Ni": [2.46, 2.46, 2.46, 2.46], "Si": [2.79, 2.79, 2.8, 2.8, 2.8, 2.8]}, "guest's Bader charge, e": 0.29, "guest's Bader volume, Å³": 18.6, "guest's moment, μB": 0.0, "relaxation volume, Å³": 14.3, "those distances in the perfect crystal, Å": {"Ni": [2.33, 2.33, 2.33, 2.33], "Si": [2.69, 2.69, 2.69, 2.69, 2.69, 2.69]}, "guest's distance from the site, Å": 0.0, "largest move of a host atom, Å": 0.13, "strain energy of the fixed cell, eV": 0.04, "atoms around the guest (x y z from it, Å)": "Ni -1.42 1.42 1.42; Ni 1.42 -1.42 1.42; Ni 1.42 1.42 -1.42; Ni -1.42 -1.42 -1.42; Si 2.79 0.00 0.00; Si 0.00 0.00 -2.79; Si 0.00 -2.80 0.00; Si 0.00 2.80 0.00; Si 0.00 0.00 2.80; Si -2.80 0.00 0.00"}}, "added, as an interstitial": {"solution energy, eV": {"r²SCAN": 6.48, "PBEsol": 5.54, "RPBE": 5.21, "optB86b-vdW": 5.41}, "agreement": "r²SCAN, PBEsol, RPBE and optB86b-vdW put it from 5.21 to 6.48 eV, a spread of 20% of r²SCAN's value.", "in r²SCAN": {"form": "The guest is on a site of Si, 0.19 Å from its centre. Empty or shared site: Si (2.5 Å from the guest). An atom of Si (2.9 Å from the guest) lies off the sites, 2.21 Å from an atom of Si. An atom of Si (3.6 Å from the guest) lies off the sites, 2.21 Å from an atom of Si.", "guest's nearest atoms' distances, Å": {"Ni": [2.49, 2.5, 2.51, 2.51], "Si": [2.8, 2.8, 2.84, 2.84, 2.9, 2.9]}, "guest's Bader charge, e": 0.31, "guest's Bader volume, Å³": 19.5, "guest's moment, μB": 0.0, "relaxation volume, Å³": 32.6, "atoms around the guest (x y z from it, Å)": "Ni 1.57 1.14 -1.57; Ni -1.57 1.15 1.57; Ni 1.37 -1.56 1.42; Ni -1.42 -1.56 -1.37; Si 2.80 -0.20 0.00; Si 0.00 -0.20 -2.80; Si -0.05 -0.20 2.83; Si -2.83 -0.20 0.05; Si -0.52 2.80 0.52; Si -0.03 -2.90 0.03", "strain energy of the fixed cell, eV": 0.21}}}, "compared": {"Ni-rich (where Si vacancies cost nothing)": {"lowest of these sites": {"r²SCAN": "Si site", "PBEsol": "Si site", "RPBE": "Si site", "optB86b-vdW": "Si site"}, "each route's highest saddle over the guest on its lowest site, or in a pair with a vacancy where that lies lower, eV": {"as an interstitial": {"r²SCAN": 6.98, "PBEsol": 6.63, "RPBE": 5.99, "optB86b-vdW": 6.23}, "by Si vacancies": {"r²SCAN": 1.58, "PBEsol": 1.43, "RPBE": 1.37, "optB86b-vdW": 1.36}}, "such a pair's depth under the lowest site, with its vacancy paid for and with no clusters, eV": {"on Si sites": {"r²SCAN": 0.76, "PBEsol": 0.7, "RPBE": 0.57, "optB86b-vdW": 0.63}}, "lowest of these routes": {"r²SCAN": "by Si vacancies", "PBEsol": "by Si vacancies", "RPBE": "by Si vacancies", "optB86b-vdW": "by Si vacancies"}}, "Si-rich": {"lowest of these sites": {"r²SCAN": "Si site", "PBEsol": "Si site", "RPBE": "Si site", "optB86b-vdW": "Si site"}, "each route's highest saddle over the guest on its lowest site, or in a pair with a vacancy where that lies lower, eV": {"as an interstitial": {"r²SCAN": 6.64, "PBEsol": 5.27, "RPBE": 5.05, "optB86b-vdW": 5.25}, "by Si vacancies": {"r²SCAN": 1.58, "PBEsol": 1.43, "RPBE": 1.37, "optB86b-vdW": 1.36}}, "such a pair's depth under the lowest site, with its vacancy paid for and with no clusters, eV": {"on Si sites": {"r²SCAN": 0.59, "PBEsol": 0.02, "RPBE": 0.1, "optB86b-vdW": 0.14}}, "lowest of these routes": {"r²SCAN": "by Si vacancies", "PBEsol": "by Si vacancies", "RPBE": "by Si vacancies", "optB86b-vdW": "by Si vacancies"}}}, "notes_on_the_results": {"doubts": ["The route by Si vacancies has doubts, which its own record lists."]}, "run_times": ["r²SCAN relaxation of the perfect supercell, in our DFT code (192 atoms): 103 s on 16 vCPUs (AMD EPYC).", "r²SCAN single points at the full cutoff, on the fine mesh with a search for lower electronic states, and on the coarse mesh, in our DFT code, 6 runs (192 to 193 atoms): 64 to 84 s each on one H100.", "single points in PBEsol, RPBE, optB86b-vdW, in our DFT code, 4 runs (192 to 193 atoms): 13 to 30 s each on one H100.", "relaxations of a reference crystal or molecule in each functional, in our DFT code, 8 runs (1 to 8 atoms): 6 to 54 s each on 8 vCPUs (AMD EPYC).", "a search for single sites' forms with the learned potential PET-MAD-S 1.6, which only proposes structures, 2 runs (192 atoms): 133 to 312 s each on 8 vCPUs (AMD EPYC).", "r²SCAN relaxations of one site, in our DFT code, 2 runs (192 atoms): 137 to 138 s each on 8 vCPUs (AMD EPYC 9755).", "a search for forms and paths with the learned potential PET-MAD-S 1.6, which only proposes structures, 2 runs (193 atoms): 4,297 to 5,047 s each on 16 vCPUs (AMD EPYC, Intel Xeon).", "a stretch of the search for the lowest path, which is many r²SCAN relaxations and elastic bands, in our DFT code (193 atoms): 706 s on one H100."]}